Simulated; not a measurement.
{"formula": "Tl2GeCl2F4", "space_group": "C2/m", "property": "orbital make-up of the electronic states", "method": {"name": "r²SCAN+rVV10, with Löwdin's projections of the states", "program": "our DFT code", "known_error": "In our tests on 61 crystals, our DFT code and VASP agreed within 0.05 eV on a centre and 1 point on a share nine times in ten, but another choice of orbitals often changes a share by 10 to 60% of itself, and typically moves a centre by 0.1 eV, or by 0.3 for an early metal's d and 0.7 for a metal's p."}, "notes": ["Our DFT code projects the states on free atoms' orbitals, made orthogonal by Löwdin's method, and our own script averages over energy, so counts and shares are approximate.", "A shell's centre is the mean energy of the middle 80% of its filled states, over all its element's atoms, and its marks are the means around their 10% and 90% points. Its count includes its share of the bonds, so a formally empty shell has one too.", "What a shell has below the lowest energy that is counted, as in the 2s bands of N, O and F, is left out, so its count can be short.", "Energies are from the valence-band top, and states are counted down to −12 eV, or −17 for Tl 6s and Ge 4s. A shell may have gaps between its marks, so its centre is a mean and needn't be a level. Weight in a distant band can pull a mark far out, and the centre too.", "The shares of the highest filled and the lowest empty state are means over any states that are degenerate with them. Those within 0.3 eV can differ, since a flatter band nearby can outweigh that state.", "The rest of the states lies in shells that aren't named, such as most elements' outer s, or in no orbital, as between the atoms.", "These states are calculated without spin–orbit coupling, which would split Tl 6p.", "The remaining notes are on the crystal's structure and ground state.", "Without spin–orbit coupling, the gap in r²SCAN+rVV10 of a halide of Tl or Pb is typically about 10% too narrow."], "values": {"filled_shells": {"Tl 6s": {"electrons_per_atom": 1.9, "centre_eV": -2.5, "lower_mark_eV": -4.8, "upper_mark_eV": -0.3}, "Tl 6p": {"electrons_per_atom": 0.5, "centre_eV": -2.95, "lower_mark_eV": -5.1, "upper_mark_eV": -1.0}, "Ge 4s": {"electrons_per_atom": 0.7, "centre_eV": -8.18, "lower_mark_eV": -11.7, "upper_mark_eV": -7.3}, "Ge 4p": {"electrons_per_atom": 0.9, "centre_eV": -5.13, "lower_mark_eV": -5.6, "upper_mark_eV": -3.4}, "Cl 3p": {"electrons_per_atom": 5.3, "centre_eV": -1.98, "lower_mark_eV": -4.5, "upper_mark_eV": -0.6}, "F 2p": {"electrons_per_atom": 5.6, "centre_eV": -3.53, "lower_mark_eV": -5.9, "upper_mark_eV": -2.1}}, "shares_within_0.3_eV_of_the_valence_band_top_percent": {"Cl 3p": 50, "Tl 6s": 44, "F 2p": 4, "Tl 6p": 1, "the rest": 1}, "shares_within_0.3_eV_of_the_conduction_band_bottom_percent": {"Tl 6p": 38, "Ge 4s": 27, "F 2p": 13, "Cl 3p": 7, "Tl 6s": 1, "the rest": 13}, "shares_of_the_highest_filled_state_percent": {"Cl 3p": 49, "Tl 6s": 46, "F 2p": 4, "the rest": 1}, "shares_of_the_lowest_empty_state_percent": {"Tl 6p": 39, "Ge 4s": 26, "F 2p": 14, "Cl 3p": 7, "the rest": 14}}, "structure": {"cell": {"a": 10.777, "b": 6.19, "c": 5.154, "beta": 94.98}, "sites": [["Tl", "4i", 0.3554, 0, 0.3108], ["Ge", "2a", 0, 0, 0], ["Cl", "4i", 0.1827, 0, 0.7952], ["F", "8j", 0.0641, 0.2074, 0.216]], "relaxed_in": "r²SCAN+rVV10", "starting_structure": "a calculated one from the Alexandria database"}, "ground_state": {"method": "r²SCAN+rVV10", "program": "our DFT code", "energy_above_hull_meV_per_atom": 38, "magnetic_order": "none"}, "run_times": {"this_property": ["Our DFT code, r²SCAN+rVV10 single point with density of states (9 atoms, 5×5×5 k-mesh, 11×11×11 k-mesh for the density of states): 26 s on 16 vCPUs (Intel Xeon)."]}}